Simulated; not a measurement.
{"formula": "Fe3Si2O8", "space_group": "P2_1/c", "property": "electronic permittivity and Born charges", "method": {"name": "HSE06 perturbation theory, with the ions held, on the structure from r²SCAN+U (U = 2.5 eV on Fe), in its magnetic order", "program": "dft", "known_error": "In our tests of HSE06 on 15 magnetic insulators, beside four in which it gave no value or didn't finish, the electronic permittivity was typically 6% from the measured one, and no crystal's mean error was much over 10%, except in two compounds of Eu, whose values were 20 and 51% too high."}, "notes": ["The indices and the reflectance, at normal incidence, hold well below the gap and above the vibrations, and the polarisability is by Clausius and Mossotti's relation. A single permittivity is a mean over directions, and the single index and the reflectance follow from the mean electronic permittivity. The principal indices are listed lowest first, and the birefringence is their spread.", "Tensors have x along a and y in the plane of a and b, and a Born tensor is that of the atom at its site's listed position, with a row for each direction of the field. An element's sites are numbered in the structure's order.", "The structure's stability wasn't tested in HSE06.", "The remaining notes are on the crystal's structure and ground state.", "In our tests on oxides, the gap in r²SCAN with a U missed measured ones by 0.5 eV on average, and was about as often too wide as too narrow.", "r²SCAN+U can choose the wrong magnetic order, or give one to a crystal that really has none."], "caution": "Some of these results are doubtful; see the notes after them.", "structure": {"cell": {"a": 5.808, "b": 4.834, "c": 10.199, "beta": 91.19}, "sites": [["Fe", "2a", 0, 0, 0], ["Fe", "4e", 0.2599, 0.0015, 0.7267], ["Si", "4e", 0.249, 0.5561, 0.9035], ["O", "4e", 0.0296, 0.7216, 0.8296], ["O", "4e", 0.2357, 0.2241, 0.8938], ["O", "4e", 0.2408, 0.6695, 0.0531], ["O", "4e", 0.4556, 0.695, 0.8183]], "relaxed_in": "r²SCAN+U (U = 2.5 eV on Fe)", "starting_structure": "a calculated one from the Materials Project"}, "values": {"electronic_permittivity": 3.89, "refractive_index": 1.97, "principal_refractive_indices": [1.953, 1.973, 1.991], "birefringence": 0.038, "reflectance_below_the_gap": 0.107, "electronic_polarisability_Å3_per_formula_unit": 16.8, "electronic_permittivity_tensor": [[3.92, 0, -0.03], [0, 3.81, 0], [-0.03, 0, 3.94]], "born_charges_e": [{"site": "Fe1", "mean": 2.27, "tensor": [[1.99, -0.13, -0.47], [-0.2, 2.54, -0.1], [-0.56, -0.3, 2.27]]}, {"site": "Fe2", "mean": 3.78, "tensor": [[4.04, -0.06, 0.02], [-0.11, 3.43, -0.05], [0.03, 0.2, 3.88]]}, {"site": "Si", "mean": 3.39, "tensor": [[3.18, 0.11, -0.25], [-0.06, 3.35, -0.11], [-0.19, 0.33, 3.66]]}, {"site": "O1", "mean": -2.11, "tensor": [[-2.43, -0.38, -0.18], [-0.34, -1.97, 0.1], [-0.18, 0.09, -1.91]]}, {"site": "O2", "mean": -2.0, "tensor": [[-1.44, -0.25, 0.35], [-0.18, -2.58, -0.39], [0.34, -0.46, -1.98]]}, {"site": "O3", "mean": -2.11, "tensor": [[-1.51, 0.29, -0.11], [0.29, -1.62, 0.29], [-0.04, 0.16, -3.19]]}, {"site": "O4", "mean": -2.1, "tensor": [[-2.83, 0.54, 0.41], [0.54, -1.88, 0.41], [0.32, 0.45, -1.58]]}]}, "ground_state": {"method": "r²SCAN+U", "program": "dft", "energy_above_hull_meV_per_atom": 44, "magnetic_order": "antiferromagnetic"}, "notes_on_the_results": {"notes": ["Where the gap without exact exchange is narrow or closed, as it is here, HSE06's electronic permittivity can be far off."]}, "run_times": {"this_property": ["HSE06 single point (26 atoms, 36 k-points, spin-polarised): 33 min on 16 vCPUs (AMD EPYC).", "HSE06 DFPT permittivity and Born charges with their ground state (26 atoms, 36 k-points, spin-polarised): 87 min on 32 vCPUs (AMD EPYC).", "Together these used 55 vCPU-hours."]}}